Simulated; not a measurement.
{"formula": "Zr5Sn3P", "space_group": "P6_3/mcm", "property": "relaxed structure and formation energy", "method": {"name": "r²SCAN", "program": "dft", "known_error": "On alloys and other crystals with few anions or none in our tests, it missed measured formation enthalpies by 0.05 eV per atom and volumes by 1.5% on average. Its competing phases and elements may have used one too. Put on one zero, their energies agreed within 0.13 meV per atom in nine of ten, but about one magnetic run in fifty ended in another state."}, "notes": ["A learned potential took the relaxation's first steps, and DFT finished it. No distortion of lower symmetry was looked for, except any that an order of spins or orbitals brings, so the crystal may be unstable against one.", "The values with spin–orbit coupling rest on a further run, with no atom moved. All the others leave it out.", "The hull is built from a list of measured and predicted phases of these elements, in the same method. Most of those were relaxed by a learned potential and then loosely by DFT, which in a few left the potential's cell as it was.", "In our tests the cohesive energies of 22 transition metals missed by 0.4 eV per atom on average, and a compound carries its elements' errors in proportion.", "The states at the Fermi level are averaged over about 0.1 eV.", "A label such as Zr1 counts that element's sites, in the structure's order.", "Our list of phases has no other structure of this formula, so none was compared.", "r²SCAN puts grey tin, the reference for Sn, about 0.1 eV per atom too far below white tin, the metal (against the real difference in Mehl et al., arXiv:2010.07168). So a metal's formation energy can be about 0.1 eV too high for each Sn atom, as our fit to measured intermetallics also finds, with a wide scatter. That changes its energy above the hull only where elemental Sn is a competing phase."], "values": {"formation_energy_eV_per_atom": -0.925, "energy_above_hull_meV_per_atom": 0, "cohesive_energy_eV_per_atom": 5.55, "band_gap_eV": 0.0, "states_at_fermi_level_per_eV_per_atom": 0.42, "unenhanced_sommerfeld_coefficient_mJ_per_K2_per_mol_of_atoms": 1.0, "density_g_per_cm3": 7.34, "volume_Å3_per_atom": 21.18, "magnetic_order": "none", "formation_energy_with_spin_orbit_eV_per_atom": -0.926, "band_gap_with_spin_orbit_eV": 0.0, "states_at_fermi_level_with_spin_orbit_per_eV_per_atom": 0.43, "dimensions_of_bonding": 3, "is_polar": false, "nearest_neighbours_Å": {"Zr–P": 2.61, "Zr–Zr": 2.98, "Zr–Sn": 3.01}, "neighbours": {"Zr1": "8 Zr (2 at 2.98 and 6 at 3.61 Å) and 6 Sn at 3.02 Å", "Zr2": "2 P at 2.61 Å (69° apart), 5 Sn (3 at 3.01 and 2 at 3.24 Å) and 10 Zr (4 at 3.61, 4 at 3.67 and 2 at 3.72 Å)", "Sn": "9 Zr (3 at 3.01, 4 at 3.02 and 2 at 3.24 Å) and 2 Sn at 3.44 Å", "P": "6 Zr at 2.61 Å [PZr₆ octahedron]"}, "lowest_mixture_of_other_formulas": [{"formula": "Zr5Sn4", "space_group": "P6_3/mcm", "share_of_atoms": 0.75, "formation_energy_eV_per_atom": -0.65, "structure_is_from": "the Materials Project"}, {"formula": "Zr3P2", "space_group": "Pnma", "share_of_atoms": 0.139, "formation_energy_eV_per_atom": -1.387, "structure_is_by_analogy": true}, {"formula": "ZrP", "space_group": "P6_3/mmc", "share_of_atoms": 0.111, "formation_energy_eV_per_atom": -1.557, "structure_is_from": "the Materials Project"}], "energy_above_that_mixture_meV_per_atom": -72}, "structure": {"cell": {"a": 8.602, "c": 5.95}, "sites": [["Zr", "4d", "1/3", "2/3", 0], ["Zr", "6g", 0.25, 0, 0.25], ["Sn", "6g", 0.6004, 0, 0.25], ["P", "2b", 0, 0, 0]], "relaxed_in": "r²SCAN", "before_relaxation": {"source": "a calculated one from the Materials Project", "space_group": "P6_3/mcm", "cell": {"a": 8.604, "c": 5.944}, "sites": [["Zr", "4d", "1/3", "2/3", 0], ["Zr", "6g", 0.2508, 0, 0.25], ["Sn", "6g", 0.6009, 0, 0.25], ["P", "2b", 0, 0, 0]]}}, "notes_on_the_results": {"notes": ["The formation energy is relative to ω-Zr (lower in r²SCAN than its usual form), grey Sn and black P (measured enthalpies start from red P or else from white P, which lies higher).", "The relaxed crystal is itself among the listed phases, one from the Materials Project, and the Materials Project or the COD lists a sample in its space group.", "No lower state came from starting with parallel or opposed spins."]}, "run_times": {"relaxation_and_ground_state": ["r²SCAN single point, 7 runs (18 atoms): from 12 s (96 k-points, light settings) to 38 s (96 k-points, spin-polarised, light settings) on 4 vCPUs (AMD EPYC), summing to 2.8 min.", "r²SCAN single point, 4 runs: from 9 s (18 atoms, 324 k-points) to 29 s (36 atoms, 48 k-points, spin-polarised, light settings) on 16 vCPUs (AMD EPYC), summing to 73 s.", "r²SCAN relaxation (18 atoms, 175 k-points, 4 steps): 8 s on 16 vCPUs (AMD EPYC).", "r²SCAN single point with band energies (18 atoms, 175 k-points, bands at 78 k-points): 13 s on 16 vCPUs (AMD EPYC).", "r²SCAN single point with density of states (18 atoms, 80 k-points, 640-point k-mesh for the density of states): 13 s on 16 vCPUs (AMD EPYC).", "r²SCAN+SOC single point with density of states (18 atoms, 80 k-points, 640-point k-mesh for the density of states): 43 s on 16 vCPUs (AMD EPYC).", "Together these used 51 vCPU-minutes."]}}